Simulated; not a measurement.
{"formula": "HfNi9Ge2", "space_group": "P4/mmm", "property": "Bader charges", "method": {"name": "r²SCAN, with Bader's analysis of the density", "program": "our DFT code", "known_error": "In our tests on over 100 crystals, our DFT code's and VASP's mean charges of an element differed by 0.01 e in the median, and by about 0.3 e at most, in perchlorates, where our DFT code's match a calculation with all the electrons."}, "notes": ["Sites are numbered by element in the order of the structure's list, and are given only where an element's atoms differ by 0.05 e or more.", "A Bader charge is not an oxidation state: in a salt it's usually smaller, and in an alloy it also counts how the atoms share the space.", "Our own script averages the atoms' charges, and gives any maximum of the density on a bond between two like atoms of a non-metal or metalloid to those atoms.", "Electrons between the atoms, as in an electride, count as an atom's unless the density has a maximum there.", "The values leave out spin–orbit coupling."], "values": {"mean_charges_e": {"Hf": 1.59, "Ni": -0.22, "Ge": 0.2}, "charges_of_unlike_sites_e": {"Ni1": -0.53, "Ni2": -0.08, "Ni3": -0.06, "Ni4": -0.29}, "mean_basin_volumes_Å3": {"Hf": 11.7, "Ni": 11.3, "Ge": 12.5}}, "structure": {"cell": {"a": 3.606, "c": 10.652}, "sites": [["Hf", "1a", 0, 0, 0], ["Ni", "1c", 0.5, 0.5, 0], ["Ni", "2e", 0, 0.5, 0.5], ["Ni", "2h", 0.5, 0.5, 0.3395], ["Ni", "4i", 0, 0.5, 0.1775], ["Ge", "2g", 0, 0, 0.338]], "relaxed_in": "r²SCAN", "starting_structure": "a calculated one from the Alexandria database"}, "ground_state": {"method": "r²SCAN", "program": "our DFT code", "energy_above_hull_meV_per_atom": 15, "magnetic_order": "none"}, "run_times": {"this_property": ["Our DFT code, r²SCAN single point with Bader charges (12 atoms, 600 k-points): 62 s on 4 vCPUs (AMD EPYC)."]}}